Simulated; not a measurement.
{"material": "amorphous Si₀.₇Hf₀.₃O₁.₇₁N₀.₁₉ on AlGaAs₂", "family": "amorphous insulators on silicon, germanium and other cubic channels", "design": {"channel": "AlGaAs2", "host": "Si", "guest": "Hf", "share": 0.3, "nitrogen": 0.1}, "what": "one cell of amorphous Si₀.₇Hf₀.₃O₁.₇₁N₀.₁₉", "formula": "Hf12N8O68Si28", "method": "Quenched from the melt with the learned potential PET-MAD, which also gave the vibrations, and relaxed with its cell in r²SCAN (our DFT code). The gap with vibrations is from one snapshot, so its difference from the gap at rest is noisy. A gap is at Γ. It passes over one filled level for every 20 anions, and up to as many empty ones that are spread over fewer than ten atoms. The optical permittivity is from r²SCAN in VASP.", "check_against_measurements": {"summary": "This method failed its check, against internal photoemission from one group on 12 channels and photoemission from seven groups on silicon. Between channels, a change in the insulator's conduction edge over the channel's valence edge was 0.68 eV off (root mean square), where 0.5 was allowed and predicting no change gives 0.70. A change of insulator was 0.69 eV off for electrons, against 0.64, and 0.87 for holes, against 0.92. Without silica, both were about twice as far off as predicting no change. Against internal photoemission, the conduction edges of insulators other than silica lay 0.5 eV too low on silicon, on average, and 0.5 eV too high on germanium. Barriers for holes were 0.7 eV too high on average, and Al₂O₃'s and HfO₂'s on silicon 0.9 to 2.3 eV too high. Nine of the alloy channels weren't compared, SiGe among them. The channel's gap, which the barrier for electrons subtracts, is unchecked, as are the density, the permittivity and the bonds.", "properties": {}}, "caveats": ["By our own rule, a cell is partly crystallised if its cations' strongest Bragg peak is over half a perfect crystal's. Glassy ones have 0.15 to 0.4 of it, and some lie between.", "The hybrid's gaps of these glasses can miss those of real films by about 2 eV either way. Silica's is 9.9 eV against a measured 8.9 (Afanas'ev and Stesmans, 2000)."], "quench_ps": 13.8, "partly_crystallised": false, "density_g_cm3": 3.958, "optical_permittivity_zz": 2.699, "gap_ev": {"r2scan": 4.584, "hse06": 5.638, "dielectric_dependent_pbe0": 7.509, "dielectric_dependent_pbe0_with_vibrations": 7.194}, "cations": {"Hf": {"anions_around": 5.417, "median_bond_angstrom": 2.075}, "Si": {"anions_around": 4.0, "median_bond_angstrom": 1.633}}, "largest_force_left_ev_angstrom": 0.028, "structure_from_learned_potential": {"lattice_angstrom": [[12.043, 0.0, 0.0], [0.0, 12.043, 0.0], [0.0, 0.0, 12.043]], "sites_fractional": [["Hf", 0.966, 0.2851, 0.7952], ["O", 0.6708, 0.1471, 0.8202], ["O", 0.0144, 0.3033, 0.4645], ["O", 0.3217, 0.6378, 0.8239], ["O", 0.4852, 0.7493, 0.3149], ["O", 0.1244, 0.8797, 0.5165], ["Hf", 0.2386, 0.5572, 0.3585], ["Hf", 0.4746, 0.2039, 0.2801], ["O", 0.2029, 0.5001, 0.6883], ["Si", 0.7155, 0.1161, 0.186], ["O", 0.0849, 0.4113, 0.8644], ["O", 0.2836, 0.4153, 0.4549], ["Si", 0.2025, 0.6833, 0.1301], ["Si", 0.5092, 0.417, 0.6984], ["O", 0.1405, 0.0555, 0.2172], ["O", 0.7469, 0.5271, 0.7636], ["O", 0.8219, 0.3642, 0.374], ["Si", 0.8994, 0.0713, 0.3353], ["O", 0.9388, 0.9689, 0.6055], ["O", 0.5009, 0.5299, 0.7745], ["Si", 0.219, 0.7234, 0.8346], ["Hf", 0.0422, 0.5413, 0.9775], ["O", 0.4861, 0.5847, 0.1771], ["O", 0.1311, 0.6656, 0.9174], ["Hf", 0.7776, 0.1705, 0.9549], ["Si", 0.1997, 0.9104, 0.9998], ["O", 0.2937, 0.6065, 0.0628], ["N", 0.0742, 0.6325, 0.1298], ["O", 0.4315, 0.4299, 0.0374], ["O", 0.5413, 0.2812, 0.1507], ["O", 0.6265, 0.1334, 0.2811], ["O", 0.9488, 0.2306, 0.9602], ["O", 0.3031, 0.4681, 0.225], ["O", 0.0193, 0.5946, 0.6082], ["Si", 0.2123, 0.9324, 0.612], ["Si", 0.4556, 0.6499, 0.8287], ["O", 0.6514, 0.4511, 0.0593], ["O", 0.8227, 0.5906, 0.517], ["O", 0.9162, 0.5733, 0.8873], ["Si", 0.1517, 0.6141, 0.627], ["Si", 0.5703, 0.9623, 0.0316], ["O", 0.0671, 0.9324, 0.0029], ["Si", 0.2254, 0.1208, 0.1332], ["O", 0.0957, 0.3195, 0.6774], ["N", 0.9955, 0.4298, 0.1158], ["O", 0.3386, 0.1564, 0.1946], ["Si", 0.5856, 0.2485, 0.8142], ["Hf", 0.396, 0.9206, 0.8067], ["O", 0.2679, 0.0169, 0.5201], ["O", 0.9301, 0.7755, 0.5117], ["Hf", 0.3808, 0.8349, 0.2231], ["Si", 0.3448, 0.2162, 0.736], ["Si", 0.1738, 0.3925, 0.7633], ["Si", 0.8133, 0.63, 0.8205], ["O", 0.8712, 0.3607, 0.6788], ["Si", 0.5504, 0.3627, 0.0502], ["N", 0.2964, 0.2264, 0.6027], ["O", 0.7099, 0.7241, 0.1233], ["Si", 0.9979, 0.0045, 0.7206], ["Si", 0.3216, 0.1396, 0.498], ["Hf", 0.7871, 0.5254, 0.3742], ["O", 0.162, 0.72, 0.7099], ["Si", 0.3742, 0.5155, 0.1244], ["O", 0.8482, 0.1483, 0.4369], ["O", 0.2953, 0.9241, 0.3197], ["O", 0.6716, 0.8864, 0.9889], ["O", 0.8841, 0.8229, 0.0046], ["O", 0.2088, 0.1757, 0.4168], ["O", 0.4314, 0.1297, 0.4291], ["N", 0.729, 0.6831, 0.9164], ["N", 0.4666, 0.2857, 0.7524], ["O", 0.8922, 0.5734, 0.2638], ["O", 0.2565, 0.0267, 0.0377], ["O", 0.8057, 0.3259, 0.8658], ["O", 0.0883, 0.5066, 0.3222], ["O", 0.7923, 0.2119, 0.121], ["Si", 0.4273, 0.4288, 0.453], ["O", 0.4914, 0.9858, 0.9284], ["O", 0.4939, 0.6468, 0.9575], ["Si", 0.9443, 0.9287, 0.9485], ["Si", 0.7556, 0.785, 0.0103], ["O", 0.6371, 0.5783, 0.3359], ["O", 0.3171, 0.8745, 0.6627], ["O", 0.8632, 0.034, 0.9647], ["O", 0.8116, 0.0335, 0.2409], ["O", 0.2645, 0.3053, 0.8067], ["O", 0.964, 0.1298, 0.7524], ["O", 0.4815, 0.7749, 0.7849], ["O", 0.9567, 0.1959, 0.2816], ["O", 0.1468, 0.2229, 0.093], ["O", 0.2327, 0.8173, 0.101], ["O", 0.4705, 0.3456, 0.3595], ["O", 0.4231, 0.5563, 0.3906], ["O", 0.358, 0.0879, 0.7709], ["Hf", 0.1646, 0.0088, 0.3672], ["Si", 0.9061, 0.6661, 0.5899], ["O", 0.2616, 0.6945, 0.2559], ["N", 0.491, 0.4355, 0.5689], ["O", 0.5872, 0.2874, 0.9434], ["N", 0.9887, 0.9742, 0.3837], ["Si", 0.9066, 0.2655, 0.3985], ["O", 0.4944, 0.9165, 0.1344], ["Si", 0.7698, 0.398, 0.7559], ["Hf", 0.9901, 0.2648, 0.115], ["Si", 0.0122, 0.5341, 0.2127], ["Hf", 0.1684, 0.3096, 0.5194], ["N", 0.2554, 0.8537, 0.8838], ["O", 0.1315, 0.9967, 0.6984], ["O", 0.8566, 0.7003, 0.7116], ["O", 0.2098, 0.6267, 0.5084], ["Hf", 0.6267, 0.6095, 0.038], ["O", 0.6428, 0.3542, 0.7314], ["O", 0.6508, 0.0729, 0.0705], ["Si", 0.5138, 0.6193, 0.3094], ["Si", 0.9863, 0.8967, 0.503], ["O", 0.963, 0.9166, 0.8154]]}, "structure_after_r2scan": {"lattice_angstrom": [[12.027, 0.107, 0.099], [0.107, 11.894, -0.042], [0.099, -0.042, 12.109]], "sites_fractional": [["Hf", 0.9673, 0.2853, 0.7986], ["O", 0.6795, 0.1436, 0.817], ["O", 0.0158, 0.3008, 0.4673], ["O", 0.3225, 0.6364, 0.8197], ["O", 0.4852, 0.7486, 0.3099], ["O", 0.1263, 0.8805, 0.5174], ["Hf", 0.2364, 0.557, 0.3574], ["Hf", 0.474, 0.2052, 0.2795], ["O", 0.2, 0.4967, 0.6831], ["Si", 0.7158, 0.1159, 0.1857], ["O", 0.0855, 0.4133, 0.8654], ["O", 0.2823, 0.4168, 0.4561], ["Si", 0.2013, 0.6836, 0.1298], ["Si", 0.5109, 0.4153, 0.6996], ["O", 0.1443, 0.0563, 0.2219], ["O", 0.75, 0.5288, 0.7575], ["O", 0.8255, 0.3687, 0.3755], ["Si", 0.8989, 0.0712, 0.3352], ["O", 0.9392, 0.9683, 0.6092], ["O", 0.5064, 0.5261, 0.7815], ["Si", 0.2185, 0.7238, 0.8334], ["Hf", 0.039, 0.5459, 0.9771], ["O", 0.4846, 0.5793, 0.176], ["O", 0.1328, 0.6674, 0.9194], ["Hf", 0.778, 0.1719, 0.9549], ["Si", 0.1999, 0.9112, 0.0006], ["O", 0.292, 0.6023, 0.0629], ["N", 0.0723, 0.637, 0.1304], ["O", 0.4307, 0.4264, 0.033], ["O", 0.5437, 0.2862, 0.1529], ["O", 0.6259, 0.1322, 0.2817], ["O", 0.9471, 0.2338, 0.9621], ["O", 0.3034, 0.4629, 0.2251], ["O", 0.016, 0.5932, 0.6105], ["Si", 0.2142, 0.9308, 0.6124], ["Si", 0.4561, 0.6488, 0.8297], ["O", 0.6513, 0.4492, 0.0479], ["O", 0.82, 0.5941, 0.5178], ["O", 0.9177, 0.5782, 0.8814], ["Si", 0.1482, 0.6141, 0.6259], ["Si", 0.5684, 0.9657, 0.0301], ["O", 0.0663, 0.93, 0.0069], ["Si", 0.2251, 0.1234, 0.1355], ["O", 0.0983, 0.3133, 0.682], ["N", 0.9913, 0.4347, 0.1152], ["O", 0.3389, 0.1602, 0.1925], ["Si", 0.5902, 0.2442, 0.8117], ["Hf", 0.3973, 0.9197, 0.8052], ["O", 0.2716, 0.0146, 0.522], ["O", 0.9333, 0.7754, 0.5104], ["Hf", 0.38, 0.8339, 0.2199], ["Si", 0.3486, 0.216, 0.7333], ["Si", 0.1743, 0.3918, 0.7638], ["Si", 0.8122, 0.6329, 0.8167], ["O", 0.8743, 0.3557, 0.6785], ["Si", 0.551, 0.3601, 0.0469], ["N", 0.3014, 0.2279, 0.6013], ["O", 0.7073, 0.7216, 0.1212], ["Si", 0.9978, 0.0023, 0.7233], ["Si", 0.3247, 0.1375, 0.4975], ["Hf", 0.7863, 0.5301, 0.3752], ["O", 0.1587, 0.7193, 0.7114], ["Si", 0.3729, 0.511, 0.1239], ["O", 0.8461, 0.15, 0.437], ["O", 0.2979, 0.923, 0.3211], ["O", 0.6711, 0.8875, 0.9888], ["O", 0.8834, 0.8182, 0.0037], ["O", 0.2106, 0.176, 0.4201], ["O", 0.4317, 0.1237, 0.4231], ["N", 0.7257, 0.6831, 0.9142], ["N", 0.4717, 0.2812, 0.7501], ["O", 0.8909, 0.5811, 0.2668], ["O", 0.2548, 0.0288, 0.0375], ["O", 0.8047, 0.3297, 0.8661], ["O", 0.0874, 0.5083, 0.3197], ["O", 0.7915, 0.2131, 0.1221], ["Si", 0.4253, 0.4304, 0.4573], ["O", 0.4906, 0.9881, 0.9269], ["O", 0.4883, 0.6513, 0.9595], ["Si", 0.9451, 0.9254, 0.9507], ["Si", 0.7539, 0.7834, 0.0097], ["O", 0.6347, 0.5739, 0.3331], ["O", 0.3172, 0.8696, 0.6645], ["O", 0.8643, 0.0331, 0.9697], ["O", 0.8139, 0.0333, 0.2402], ["O", 0.2688, 0.3072, 0.806], ["O", 0.9606, 0.1281, 0.7587], ["O", 0.4847, 0.7727, 0.7835], ["O", 0.9571, 0.1963, 0.2826], ["O", 0.1427, 0.2245, 0.096], ["O", 0.2349, 0.8174, 0.0999], ["O", 0.4725, 0.3441, 0.3662], ["O", 0.4207, 0.5568, 0.3904], ["O", 0.3584, 0.0861, 0.7673], ["Hf", 0.1663, 0.0098, 0.3708], ["Si", 0.9039, 0.6684, 0.5897], ["O", 0.2602, 0.6935, 0.2543], ["N", 0.4861, 0.4421, 0.5735], ["O", 0.5874, 0.2783, 0.9427], ["N", 0.9899, 0.9748, 0.3856], ["Si", 0.9082, 0.2663, 0.4011], ["O", 0.492, 0.9195, 0.1323], ["Si", 0.7714, 0.3978, 0.7537], ["Hf", 0.9849, 0.2677, 0.1165], ["Si", 0.0106, 0.5389, 0.2127], ["Hf", 0.1689, 0.3114, 0.5232], ["N", 0.2559, 0.8547, 0.8831], ["O", 0.1316, 0.9979, 0.6985], ["O", 0.8532, 0.7073, 0.71], ["O", 0.2046, 0.6292, 0.5068], ["Hf", 0.623, 0.6097, 0.0346], ["O", 0.6455, 0.353, 0.7305], ["O", 0.6497, 0.0748, 0.0713], ["Si", 0.5115, 0.6161, 0.3071], ["Si", 0.9877, 0.8977, 0.5041], ["O", 0.967, 0.913, 0.8183]]}, "run_times": ["r²SCAN and HSE06 on the channel's crystal in our DFT code (8 atoms): 41 s on 16 vCPUs (AMD EPYC).", "melt, quench and vibrations of the glass with PET-MAD, 6 runs (116 atoms): 943 to 2,788 s each on 4 vCPUs (AMD EPYC, Intel Xeon).", "r²SCAN relaxation of the glass in our DFT code, 6 runs (116 atoms): 164 to 532 s each on 16 vCPUs (AMD EPYC, Intel Xeon).", "levels of the glass in our DFT code, once with HSE06 and twice with dielectric-dependent PBE0, 6 runs (116 atoms): 365 to 622 s each on 16 vCPUs (AMD EPYC, Intel Xeon).", "melt and quench of the insulator on the channel with PET-MAD, 10 runs (245 atoms): 587 to 1,393 s each on 16 vCPUs (AMD EPYC, Intel Xeon).", "r²SCAN relaxation of the stack in our DFT code, 10 runs (245 atoms): 285 to 604 s each on 16 vCPUs (Intel Xeon)."]}